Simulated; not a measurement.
{"formula": "K2GeF6", "space_group": "P-3m1", "property": "point defect", "of": {"defect": "Ga on Ge's site"}, "method": {"name": "r²SCAN supercell at one k-point, searched from several starting structures in PBEsol, corrected for its size, and set against HSE06's band edges", "program": "VASP 6.6.1, with our DFT code for the band edges and the permittivity, and pydefect 0.10.1 for the correction", "known_error": "Twenty-four acceptors' levels were 0.26 eV from measured ones on average, and mostly too deep, and localised holes were up to 0.8 eV too deep; formation energies were 0.5 eV off for Schottky and Frenkel pairs, nearly all in halides, and a like calculation of neutral oxygen vacancies was 0.8 eV off."}, "notes": ["Charges from +1 to −1 were calculated, in a supercell of 54 atoms whose images lie 9.7 Å apart. There, at one mean-value k-point, away from Γ, VASP relaxed twelve defect structures with PBEsol, and then, with r²SCAN, the best at each charge that the defect held. A relaxation stops, often at its first step in the second functional, once it is predicted to gain under 4 meV more in the first or 8 meV in the second, and that gain is counted. One that runs out of steps may have up to 50 meV left. The size correction (after Kumagai and Oba) uses a static permittivity of 5.7 to 7.5 by axis.", "No charge more negative than −1 was calculated, so any level at which this Ga takes electrons into its own s shell is missing. Only the nearest neighbours are listed, so longer bonds may be left out. HSE06 often makes so wide a gap too narrow, by a few tenths of an eV or, in the widest, by over 2 eV, so levels may lie further from one edge or both than is given, and one just inside the true gap may be missed. The edges' error also passes into the formation energies of charged states, and of those with a shallow or localised carrier.", "The remaining notes are on the crystal's structure and ground state.", "The gap of a halide in r²SCAN is typically 25 to 35% too narrow, by our tests."], "caution": "Some of these results are doubtful; see the notes after them.", "structure": {"cell": {"a": 5.61, "c": 4.614}, "sites": [["K", "2d", "1/3", "2/3", 0.2991], ["Ge", "1a", 0, 0, 0], ["F", "6i", 0.1539, 0.8461, 0.7805]], "relaxed_in": "r²SCAN", "starting_structure": "a measured one from the Crystallography Open Database"}, "values": {"host_band_gap_eV": 8.74, "stable_charges": [0, -1], "further_charges_may_be_stable": true, "transition_levels": [{"charges": "0/-1", "above_valence_band_eV": 3.46, "below_conduction_band_eV": 5.28, "kind": "hole localised at the defect"}], "formation_energy_with_fermi_level_at_valence_band_top_eV": {"0": 0.33, "-1": 3.79}, "formation_energy_with_fermi_level_in_mid_gap_eV": -0.58, "growth_for_these_energies": {"favours_the_defect": "most", "chemical_potentials_from_elements_at_0_K_eV": {"Ga": -8.53, "Ge": -9.92}, "in_equilibrium_with": ["F₂ gas at 1000 K and 1 bar", "solid K₂GaF₅ (structure by analogy)"]}, "unpaired_electrons": {"0": 1, "-1": 0}, "capture_of_a_carrier": {"charge_before": 0, "captures": "electron", "zero_phonon_line_eV": 5.28, "relaxation_energy_eV": 2.79, "mean_phonon_energy_meV": 53, "huang_rhys_factor": 52.9, "classical_barrier_to_nonradiative_capture_eV": 0.56, "emission_peak_if_radiative_eV": 2.5, "emission_width_at_300_K_eV": 1.03}}, "ground_state": {"method": "r²SCAN", "program": "our DFT code", "energy_above_hull_meV_per_atom": 0, "magnetic_order": "none"}, "notes_on_the_results": {"notes": ["Aligned by the mean electrostatic potential, HSE06's valence-band top lies 1.13 eV below r²SCAN's, and its conduction-band bottom 0.37 eV above r²SCAN's, whose gap is 7.24 eV with the supercell's settings. Unless it is said below, a deep level stays put while those edges move, so its depth changes by that edge's shift.", "At the level (0/−1) the hole is localised on a pair of F that were 2.64 Å apart. Its energy is taken from the orbital that it empties, in the distorted cell with that orbital filled, since r²SCAN would spread it out, and moves with the valence-band top from r²SCAN to HSE06. It isn't known whether the defect can turn positive, since no starting structure put a second hole into the first one's distortion.", "At a charge of −1, it has 6 F at 1.90 Å, where Ge had 6 F at 1.81 Å. At a charge of 0 the defect has the localised hole. It is shared by two F, which close from 2.64 to 1.98 Å and hold 49% of its orbital each.", "At a charge of 0 the defect can capture an electron from the conduction-band bottom, which frees 5.28 eV. The atoms then move, by 4.9 amu^½ Å in mass-weighted distance, and give 2.79 eV to phonons, so the emission peaks at 2.50 eV. Of that relaxation, 0.72 eV is the correction for the cell's size, mostly for the ions' polarisation beyond it. The motion and its forces are only those within the cell. By the forces that set off that motion, the phonons' mean energy is 53 meV, and so the Huang–Rhys factor is 53. That makes the band 0.90 eV wide at half its height in the cold, and 1.03 eV at 300 K. The two states' parabolas cross 0.56 eV up, which is the classical barrier to capture without light. Any error in HSE06's gap passes into these energies. Stiff modes rule the phonons' mean energy, so the Huang–Rhys factor is a lower bound. The electron is taken from its band's edge, though by this method it first traps itself in this crystal, by 1.57 eV, which would lower the zero-phonon line by as much. In our tests in GaN, this method's emission peaks were 0.15 to 0.9 eV too low.", "These further numbers aren't settled. A state at a charge of +1 isn't counted, since this method can't put a further, loosely held hole on the same footing as the trapped first one. If it is counted, then by r²SCAN's own states, at +1, 0 and −1, without the trapped one, (+1/0) lies 1.00 eV above the valence-band top.", "By this method a hole also traps itself in the perfect crystal, by 1.75 eV, so no more than the rest of its depth binds it to the defect.", "F₂ is taken as no richer than at 1000 K and 1 bar, and all else is at 0 K. With the Fermi level less than 4.96 eV below the conduction-band bottom its energy is below zero, so it would form until it had pushed the Fermi level back."]}, "run_times": {"this_property": ["Our DFT code, r²SCAN single point (9 atoms, 80 k-points): 5 s on 4 vCPUs (AMD EPYC).", "Our DFT code, HSE06 single point with band energies (9 atoms, 48 k-points, bands at 2 k-points): 18 s on 16 vCPUs (AMD EPYC).", "Our DFT code, r²SCAN single point with band energies (9 atoms, 175 k-points, bands at 4 k-points): 7 s on 4 vCPUs (AMD EPYC).", "Our DFT code, r²SCAN DFPT Γ-point phonons, permittivity and Born charges with their ground state (9 atoms, 80 k-points, further k-points of its own for the field's response): 13 s on 16 vCPUs (AMD EPYC).", "pydefect, finite-size charge corrections, 19 runs: 2 to 3 s each on 4 vCPUs, summing to 41 s.", "Its runs, timed or not, include those on the perfect crystal, and any on an element, but not those behind its hull of competing phases."]}}